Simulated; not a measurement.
{"formula": "NaBa3TaO6", "space_group": "R-3c", "property": "orbital make-up of the electronic states", "method": {"name": "r²SCAN, with Löwdin's projections of the states", "program": "our DFT code", "known_error": "In our tests on 61 crystals, our DFT code and VASP agreed within 0.05 eV on a centre and 1 point on a share nine times in ten, but another choice of orbitals often changes a share by 10 to 60% of itself, and typically moves a centre by 0.1 eV, or by 0.3 for an early metal's d and 0.7 for a metal's p."}, "notes": ["Our DFT code projects the states on free atoms' orbitals, made orthogonal by Löwdin's method, and our own script averages over energy, so counts and shares are approximate.", "A shell's centre is the mean energy of the middle 80% of its filled states, over all its element's atoms, and its marks are the means around their 10% and 90% points. Its count includes its share of the bonds, so a formally empty shell has one too.", "What a shell has below the lowest energy that is counted, as in the 2s bands of N, O and F, is left out, so its count can be short.", "Energies are from the valence-band top, and states are counted down to −12 eV, or −17 for Ba 5p. A shell may have gaps between its marks, so its centre is a mean and needn't be a level. Weight in a distant band can pull a mark far out, and the centre too.", "The shares of the highest filled and the lowest empty state are means over any states that are degenerate with them. Those within 0.3 eV can differ, since a flatter band nearby can outweigh that state.", "The rest of the states lies in shells that aren't named, such as most elements' outer s, or in no orbital, as between the atoms. Most metals' empty p shells aren't projected on, so their neighbours' counts and shares take in part of that weight.", "The empty d shell of Ba is projected on for the shares, and not for the counts.", "The d shell of Ba is wide enough to take in part of the neighbours' states, so its weight in the filled states can be too high.", "These states are calculated without spin–orbit coupling, which would split Ba 5p and Ta 5d.", "The remaining notes are on the crystal's structure and ground state.", "In a wide-gap oxide of Ti, V, Nb, Ta, Mo or W, the gap in r²SCAN is typically 0 to 15% below the measured edge of absorption, by our tests."], "values": {"filled_shells": {"Ba 5p": {"electrons_per_atom": 5.9, "centre_eV": -10.56, "lower_mark_eV": -10.9, "upper_mark_eV": -9.6}, "Ta 5d": {"electrons_per_atom": 2.4, "centre_eV": -2.81, "lower_mark_eV": -3.8, "upper_mark_eV": -2.3}, "O 2p": {"electrons_per_atom": 5.2, "centre_eV": -1.37, "lower_mark_eV": -3.0, "upper_mark_eV": -0.2}}, "shares_within_0.3_eV_of_the_valence_band_top_percent": {"O 2p": 94, "Ba 5d": 3, "the rest": 4}, "shares_within_0.3_eV_of_the_conduction_band_bottom_percent": {"Ba 5d": 60, "Ta 5d": 24, "O 2p": 8, "the rest": 8}, "shares_of_the_highest_filled_state_percent": {"O 2p": 96, "Ba 5d": 1, "the rest": 2}, "shares_of_the_lowest_empty_state_percent": {"Ba 5d": 62, "Ta 5d": 24, "O 2p": 7, "the rest": 7}}, "structure": {"cell": {"a": 10.296, "c": 11.936}, "sites": [["Na", "6a", 0, 0, 0.25], ["Ba", "18e", 0.3513, 0, 0.25], ["Ta", "6b", 0, 0, 0], ["O", "36f", 0.0202, 0.1683, 0.4021]], "relaxed_in": "r²SCAN", "starting_structure": "a calculated one from the Materials Project"}, "ground_state": {"method": "r²SCAN", "program": "our DFT code", "energy_above_hull_meV_per_atom": 0, "magnetic_order": "none"}, "notes_on_the_results": {"notes": ["The highest energy at which Ba 5p holds most of the states is −10.12 eV, and the next band begins 6.80 eV above that."]}, "run_times": {"this_property": ["Our DFT code, r²SCAN single point with density of states, 2 runs (22 atoms, 4×4×4 k-mesh, 8×8×8 k-mesh for the density of states): 23 to 30 s each on 16 vCPUs (AMD EPYC).", "Of these, the runs added for the analysis of the shells (methods run: r²SCAN) used 8.0 vCPU-minutes.", "Of these, the runs added for the analysis of the band edges (methods run: r²SCAN) used 6.1 vCPU-minutes.", "A calculation may also rest on runs that weren't added for it."]}}